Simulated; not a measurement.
{"film": "phosphosilicate glass with one P to eight Si", "gas": "NH₃", "bond": "Si–O", "reaction": "Si–O + NH₃ → Si–NH₂ + H–O", "method": "Plane-wave PAW DFT in VASP 6.6.1, at Γ, in fixed periodic cells with one molecule and no spin. The learned potential PET-MAD, with D3(BJ), proposed paths from each bond's roomiest sides, chose the bonds that DFT repeats, and chose the optimiser's steps. r²SCAN+rVV10 converged every minimum and saddle on its own forces at 400 eV, and relaxed down both sides of each saddle. Vibrations, and the energies that an outcome or a doubt quotes, are also at those settings. The other energies are single points at those structures, at 600 eV and with harder PAW datasets for most non-metals, in r²SCAN+rVV10, r²SCAN, rev-vdW-DF2 and PBE0-D3(BJ), of which the last three may prefer other structures. The top and the products were also tried as a triplet and with opposed spins, in r²SCAN+rVV10.", "cells": "The film is modelled by 5 periodic cells, with no surface, which were chosen from 12 for a low energy and a wide gap. Each was built from chosen groups, with no dangling bond, by Wooten, Winer and Weaire's bond switching on our own rough springs, at a chosen 2.2 g/cm³, so its chemistry is assumed, and a deposited film has more defects. The learned potential PET-MAD-S 1.6 then relaxed each, with or without a brief anneal, and kept whichever of 50 or more local disturbances lowered it, and r²SCAN+rVV10 relaxed it to zero stress. This record uses 3 of them, with their atoms relaxed again in VASP.", "atoms_in_a_cell": {"Si": 32, "P": 4, "O": 74}, "check_against_measurements": "These reactions missed our check against the literature, which is thin, and covers only H₂O and H₂ at Si–O, Ge–O, Si–Si and Si–N. With zero-point energies, r²SCAN+rVV10's lowest energies of reaction were 0.5 to 1.6 eV under four measured enthalpies, in silica, a sodium silicate and amorphous silicon, with one sign right. That mean error of 1.1 eV, or 530% of their size, misses both our first mark of 35% and the looser 0.3 eV that replaced it. Looking afterwards, we found each measured value between our lowest and typical ones, so these quickly made cells' most strained bonds are probably weaker than those that such measurements see. Only two of three measured orders were right, as H₂ came out harder to free from silicon than from its nitride. Two barriers met their mark of 25% on average, which says little: H₂'s release from silicon was 36% too high, and SiO₂'s typical barrier for H₂O matched a value that a model only extrapolates from the growth of cracks.", "known_errors": "In 14 such reactions of small molecules, all four functionals put the top too low against CCSD(T), by 0.16 to 0.23 eV on average (12 to 18%). So their agreement doesn't bound the error, and a rate may be 10³ to 10⁴ times too high at 25 °C, though tunnelling would raise the true one. Their energies of reaction were 0.03 to 0.05 eV off (4 to 8%). At 26 bonds in films, none of them a sulphide or selenide, our second DFT code agreed in r²SCAN+rVV10 to about 0.01 eV (1 to 2%). So did a 2×2×2 mesh, but for In₂O₃ and silicon's Si–Si, where it was 0.05 to 0.08 eV higher (3 to 13%). The search can miss the molecule's lowest pose near a bond, which leaves a barrier too low. The rest is by the learned potential. In a cell twice as wide, tops moved by 0.05 eV on average (3%) and products by 0.08 eV (13%), mostly down. The choice of random bonds leaves a typical value unsure by about 0.2 eV (11% of a top, and 27% of an energy of reaction), and a lowest value depends on these cells' few most strained bonds. In eight cases of silicon's compounds with no metal, a search with twice the effort moved no lowest or median top or energy of reaction by over 0.07 eV (7% of their mean size).", "definitions": "The molecule H–Y splits across one of the film's bonds M–X, to give M–Y and X–H. Here M is Si, X is O, and Y is the molecule's N. Energies over the free gas include the strain of making room in a cell of fixed volume, which a surface would spare, and which can outweigh the bonds' own energies in a dense film or for a large molecule. The molecule reacts alone, inside the film. A second molecule, a surface, a charge or a radical can lower the barrier greatly. Other reactions, as where H goes to an atom that isn't bonded to M, weren't searched, and may be easier or end lower. These products too may lie lower once they have moved further apart. The top is the path's highest saddle, and the barrier counts from the lowest minimum found before it, which is usually the intact molecule near the bond or bound to M. Its way through the film to that minimum isn't included, and may be the slower step. The potential also proposed other forms of the molecule and of the products near the path's two ends, and the ways between those and the path weren't followed. The energy of reaction is that of the products' lowest form found. Where the film relaxed lower once the gas was taken away, energies count from that. Rates are for one bond, by harmonic transition-state theory, with no tunnelling or back reaction. Only the molecule, M, X and X's own H vibrate, none more softly than 60 cm⁻¹. A prefactor goes with the barrier as given, and so holds the zero-point term. The rate at 1 bar is the rate once there times the chance that a molecule is there, in equilibrium with an ideal gas, and free energies have each gas at 1 bar. The film needn't last at these temperatures.", "search": "The cells have 384 such bonds. The potential searched 24 at random, and 24 more whose tops or products were their cell's lowest in a quicker look at the rest. At the random ones it found a saddle at 24. Those counts aren't DFT's. At each bond with a barrier the potential then tried eight more poses of the intact molecule, and any in which the film had moved far or settled was passed over. DFT relaxed the lowest if it looked likely to add at least 0.08 eV and a tenth to the barrier, beyond any lasting change of the film at the path's start. ", "summary_eV": {"the lowest top over the free gas": {"r²SCAN+rVV10": 0.34, "r²SCAN": 0.59, "rev-vdW-DF2": 0.43, "PBE0-D3(BJ)": 0.35, "note": "The path's stretches weren't all joined by saddles' own descents, so it may have a further hump."}, "the barrier at the bond with the lowest top": {"r²SCAN+rVV10": 1.08, "r²SCAN": 1.08, "rev-vdW-DF2": 1.09, "PBE0-D3(BJ)": 1.07, "note": "The path's stretches weren't all joined by saddles' own descents, so it may have a further hump."}, "the lowest energy of reaction": {"r²SCAN+rVV10": -0.31, "r²SCAN": -0.06, "rev-vdW-DF2": -0.3, "PBE0-D3(BJ)": -0.28}, "a typical top over the free gas": {"r²SCAN+rVV10": 1.87, "r²SCAN": 2.14, "rev-vdW-DF2": 1.82, "PBE0-D3(BJ)": 1.9, "note": "It's over 3 bonds. M and X stay bonded at 2 of them. A doubt at one of them: The path's own end is only 0.19 eV under its top, so the way on to the products' lowest form may pass higher."}, "a typical barrier": {"r²SCAN+rVV10": 2.52, "r²SCAN": 2.54, "rev-vdW-DF2": 2.4, "PBE0-D3(BJ)": 2.52, "note": "It's over 3 bonds. M and X stay bonded at 2 of them. A doubt at one of them: The path's own end is only 0.19 eV under its top, so the way on to the products' lowest form may pass higher."}, "a typical energy of reaction": {"r²SCAN+rVV10": 0.8, "r²SCAN": 1.07, "rev-vdW-DF2": 0.79, "PBE0-D3(BJ)": 0.81, "note": "It's over 3 bonds. M and X stay bonded at 2 of them."}}, "methods_agree_on": {"the sign of the lowest energy of reaction": true, "the sign of a typical energy of reaction": true, "the order of the bonds' tops": false, "the order of their energies of reaction": true}, "bonds": [{"cell": 1, "atoms_M_and_X": [14, 83], "chosen_for": "being typical", "outcome": "The path has one saddle. The barrier counts from another minimum of the molecule's, which lies 0.71 eV under the path's start. That minimum was found close by in another search, which may not be among these runs. The molecule rests on another atom than M, and the barrier includes its move from there, where it may split more easily.", "over_the_free_gas_and_the_bare_film_eV": {"before the top": {"r²SCAN+rVV10": -0.78, "r²SCAN": -0.51, "rev-vdW-DF2": -0.72, "PBE0-D3(BJ)": -0.73}, "top": {"r²SCAN+rVV10": 1.59, "r²SCAN": 1.86, "rev-vdW-DF2": 1.55, "PBE0-D3(BJ)": 1.64}, "products": {"r²SCAN+rVV10": 0.92, "r²SCAN": 1.19, "rev-vdW-DF2": 0.98, "PBE0-D3(BJ)": 0.96}}, "barrier_eV": {"r²SCAN+rVV10": 2.37, "r²SCAN": 2.37, "rev-vdW-DF2": 2.27, "PBE0-D3(BJ)": 2.37}, "r²SCAN+rVV10": {"zero-point_energies_to_add_eV": {"before the top": 0.18, "top": 0.09, "products": 0.11}, "top's_imaginary_wavenumber_with_the_rest_of_the_film_held_per_cm": 166, "bare_film": {"M's_neighbours_Å": "O 1.61, O 1.62, O 1.63, O 1.64", "X's_neighbours_Å": "Si 1.62, Si 1.63", "angles_at_X_from_M_degrees": [131], "distances_Å": {"M–X": 1.62}, "Bader_charges": {"M": 3.26, "X": -1.62}, "gap_at_Γ_eV": {"r²SCAN+rVV10": 5.77, "PBE0-D3(BJ)": 7.79}}, "before the top": {"distances_Å": {"M–X": 1.62, "M–Y": 4.89, "Y–H": 1.03, "X–H": 4.27}, "Bader_charges": {"M": 3.26, "X": -1.62, "Y": -1.43, "H": 0.49}, "Y's_neighbours_Å": "H 1.02, H 1.03, H 1.03, Si 1.97", "other_bonds_changed": {"made": {"Si–N(Y)": 1}}, "gap_at_Γ_eV": {"r²SCAN+rVV10": 5.23, "PBE0-D3(BJ)": 7.25}}, "top": {"distances_Å": {"M–X": 2.66, "M–Y": 1.8, "Y–H": 1.08, "X–H": 1.55}, "Bader_charges": {"M": 3.21, "X": -1.53, "Y": -1.59, "H": 0.56}, "gap_at_Γ_eV": {"r²SCAN+rVV10": 4.82, "PBE0-D3(BJ)": 6.79}}, "products": {"distances_Å": {"M–X": 3.32, "M–Y": 1.7, "Y–H": 1.8, "X–H": 0.99}, "Bader_charges": {"M": 3.22, "X": -1.49, "Y": -1.67, "H": 0.66}, "Y's_neighbours_Å": "H 1.02, H 1.03, Si 1.70", "gap_at_Γ_eV": {"r²SCAN+rVV10": 5.3, "PBE0-D3(BJ)": 7.24}}, "atoms_about_M_at_the_top_Å": "Si(M) 0.00 0.00 0.00; O 0.14 1.15 -1.12; O 1.16 0.33 1.09; O 0.38 -1.50 -0.55; N(Y) -1.78 -0.23 -0.07; H(H) -2.03 -0.12 0.98; H -2.20 0.58 -0.53; H -2.06 -1.11 -0.56; O(X) -1.43 0.75 2.11; Si 2.77 0.08 0.88; Si 1.84 -2.18 -0.77; O -1.98 2.60 0.26; Si -2.13 2.13 1.84; O -2.35 -2.49 1.50; O -2.74 -2.58 -0.97; O -1.46 3.37 2.68; O -3.77 2.07 2.03", "rates": {"25 °C": {"log10_prefactor_per_s": 14.2, "log10_rate_once_there_per_s": -25.8, "log10_rate_at_1_bar_per_s": -25.8, "its_range_over_the_methods": [-28.1, -24.1], "free_energy_of_reaction_eV": 1.49}, "400 °C": {"log10_prefactor_per_s": 13.5, "log10_rate_once_there_per_s": -4.2, "log10_rate_at_1_bar_per_s": -8.1, "its_range_over_the_methods": [-10.2, -7.9], "free_energy_of_reaction_eV": 2.12}, "900 °C": {"log10_prefactor_per_s": 13.3, "log10_rate_once_there_per_s": 3.1, "log10_rate_at_1_bar_per_s": -2.8, "its_range_over_the_methods": [-3.9, -2.6], "free_energy_of_reaction_eV": 2.93}}}}, {"cell": 2, "atoms_M_and_X": [26, 71], "chosen_for": "being typical", "outcome": "The path has one saddle. The barrier counts from another minimum of the molecule's, which lies 0.05 eV under the path's start. The products' lowest form is 0.64 eV under the path's own end. M and X stay bonded in the products.", "over_the_free_gas_and_the_bare_film_eV": {"before the top": {"r²SCAN+rVV10": -0.44, "r²SCAN": -0.21, "rev-vdW-DF2": -0.37, "PBE0-D3(BJ)": -0.39}, "top": {"r²SCAN+rVV10": 1.95, "r²SCAN": 2.21, "rev-vdW-DF2": 1.92, "PBE0-D3(BJ)": 2.0}, "products": {"r²SCAN+rVV10": 0.72, "r²SCAN": 0.97, "rev-vdW-DF2": 0.67, "PBE0-D3(BJ)": 0.72}}, "barrier_eV": {"r²SCAN+rVV10": 2.38, "r²SCAN": 2.42, "rev-vdW-DF2": 2.29, "PBE0-D3(BJ)": 2.39}, "r²SCAN+rVV10": {"zero-point_energies_to_add_eV": {"before the top": 0.06, "top": 0.05, "products": 0.14}, "top's_imaginary_wavenumber_with_the_rest_of_the_film_held_per_cm": 263, "bare_film": {"M's_neighbours_Å": "O 1.60, O 1.63, O 1.63, O 1.64", "X's_neighbours_Å": "Si 1.60, Si 1.61", "angles_at_X_from_M_degrees": [161], "distances_Å": {"M–X": 1.6}, "Bader_charges": {"M": 3.27, "X": -1.63}, "gap_at_Γ_eV": {"r²SCAN+rVV10": 5.94, "PBE0-D3(BJ)": 7.93}}, "before the top": {"distances_Å": {"M–X": 1.61, "M–Y": 4.01, "Y–H": 1.02, "X–H": 4.53}, "Bader_charges": {"M": 3.27, "X": -1.63, "Y": -1.19, "H": 0.4}, "Y's_neighbours_Å": "H 1.02, H 1.02, H 1.02", "gap_at_Γ_eV": {"r²SCAN+rVV10": 4.39, "PBE0-D3(BJ)": 6.26}}, "top": {"distances_Å": {"M–X": 2.68, "M–Y": 1.8, "Y–H": 1.13, "X–H": 1.4}, "Bader_charges": {"M": 3.23, "X": -1.52, "Y": -1.52, "H": 0.57}, "gap_at_Γ_eV": {"r²SCAN+rVV10": 5.21, "PBE0-D3(BJ)": 7.13}}, "products": {"distances_Å": {"M–X": 1.86, "M–Y": 1.88, "Y–H": 3.2, "X–H": 0.98}, "Bader_charges": {"M": 3.25, "X": -1.49, "Y": -1.62, "H": 0.66}, "Y's_neighbours_Å": "H 1.02, H 1.02, Si 1.88, Si 1.93", "other_bonds_changed": {"made": {"Si–N(Y)": 1}}, "gap_at_Γ_eV": {"r²SCAN+rVV10": 5.89, "PBE0-D3(BJ)": 7.87}}, "atoms_about_M_at_the_top_Å": "Si(M) 0.00 0.00 0.00; O -1.50 0.52 -0.26; O 0.37 -1.04 -1.20; O 0.26 -0.78 1.41; N(Y) 0.61 1.61 0.54; H(H) 0.77 2.00 -0.52; H -0.09 2.06 1.14; H 1.52 1.65 0.99; O(X) 1.22 1.60 -1.78; Si -0.95 -1.04 2.46; Si 2.63 2.29 -1.79; O 2.94 2.89 -0.25; O 3.93 1.36 -2.09; O 2.76 3.51 -2.84", "rates": {"25 °C": {"log10_prefactor_per_s": 11.2, "log10_rate_once_there_per_s": -29.0, "log10_rate_at_1_bar_per_s": -29.3, "its_range_over_the_methods": [-33.4, -28.5], "free_energy_of_reaction_eV": 1.33}, "400 °C": {"log10_prefactor_per_s": 10.7, "log10_rate_once_there_per_s": -7.2, "log10_rate_at_1_bar_per_s": -10.4, "its_range_over_the_methods": [-12.4, -10.2], "free_energy_of_reaction_eV": 1.98}, "900 °C": {"log10_prefactor_per_s": 10.4, "log10_rate_once_there_per_s": 0.2, "log10_rate_at_1_bar_per_s": -3.9, "its_range_over_the_methods": [-5.1, -3.8], "free_energy_of_reaction_eV": 2.81}}}}, {"cell": 3, "atoms_M_and_X": [17, 85], "chosen_for": "being typical", "outcome": "The path has one saddle. The barrier counts from another minimum of the molecule's, which lies 1.04 eV under the path's start. The molecule rests on another atom than M, and the barrier includes its move from there, where it may split more easily. With the rest of the film held, the reacting atoms have no unstable vibration at the top, so their softest stands in for it, and any rate is rougher. The products' lowest form is 1.17 eV under the path's own end. M and X stay bonded in the products.", "over_the_free_gas_and_the_bare_film_eV": {"before the top": {"r²SCAN+rVV10": -0.74, "r²SCAN": -0.5, "rev-vdW-DF2": -0.65, "PBE0-D3(BJ)": -0.72}, "top": {"r²SCAN+rVV10": 2.07, "r²SCAN": 2.34, "rev-vdW-DF2": 2.0, "PBE0-D3(BJ)": 2.08}, "products": {"r²SCAN+rVV10": 0.78, "r²SCAN": 1.06, "rev-vdW-DF2": 0.73, "PBE0-D3(BJ)": 0.75}}, "barrier_eV": {"r²SCAN+rVV10": 2.81, "r²SCAN": 2.84, "rev-vdW-DF2": 2.65, "PBE0-D3(BJ)": 2.8}, "r²SCAN+rVV10": {"zero-point_energies_to_add_eV": {"before the top": 0.17, "top": 0.05, "products": 0.13}, "bare_film": {"M's_neighbours_Å": "O 1.61, O 1.61, O 1.61, O 1.61", "X's_neighbours_Å": "Si 1.60, Si 1.61", "angles_at_X_from_M_degrees": [156], "distances_Å": {"M–X": 1.61}, "Bader_charges": {"M": 3.28, "X": -1.64}, "gap_at_Γ_eV": {"r²SCAN+rVV10": 5.85, "PBE0-D3(BJ)": 7.85}}, "before the top": {"distances_Å": {"M–X": 1.61, "M–Y": 3.41, "Y–H": 1.02, "X–H": 5.07}, "Bader_charges": {"M": 3.27, "X": -1.64, "Y": -1.36, "H": 0.45}, "Y's_neighbours_Å": "H 1.02, H 1.02, H 1.02, Si 1.98", "other_bonds_changed": {"made": {"Si–N(Y)": 1}}, "gap_at_Γ_eV": {"r²SCAN+rVV10": 5.73, "PBE0-D3(BJ)": 7.76}}, "top": {"distances_Å": {"M–X": 2.5, "M–Y": 1.79, "Y–H": 1.12, "X–H": 1.36}, "Bader_charges": {"M": 3.24, "X": -1.53, "Y": -1.59, "H": 0.56}, "gap_at_Γ_eV": {"r²SCAN+rVV10": 5.22, "PBE0-D3(BJ)": 7.19}}, "products": {"distances_Å": {"M–X": 1.84, "M–Y": 1.86, "Y–H": 3.21, "X–H": 0.99}, "Bader_charges": {"M": 3.25, "X": -1.52, "Y": -1.7, "H": 0.69}, "Y's_neighbours_Å": "H 1.02, H 1.04, Si 1.86, Si 1.89", "other_bonds_changed": {"made": {"Si–N(Y)": 1}}, "gap_at_Γ_eV": {"r²SCAN+rVV10": 5.84, "PBE0-D3(BJ)": 7.86}}, "atoms_about_M_at_the_top_Å": "Si(M) 0.00 0.00 0.00; O -1.54 -0.42 0.00; O 0.96 -1.21 0.44; O 0.26 1.22 1.04; N(Y) 0.33 0.90 -1.51; H(H) 0.39 -0.07 -2.08; H -0.47 1.49 -1.81; H 1.20 1.42 -1.56; O(X) 0.20 -1.41 -2.06; Si 1.41 2.34 1.14; O 1.75 3.03 -0.29; Si -0.10 -1.49 -3.59; O -2.19 2.22 -2.34; O -0.25 -0.01 -4.33; O 2.81 -2.86 -2.18; O -1.52 -2.21 -3.87; O 1.11 -2.35 -4.30", "rates": {"25 °C": {"log10_prefactor_per_s": 14.3, "log10_rate_once_there_per_s": -33.2, "log10_rate_at_1_bar_per_s": -33.2, "its_range_over_the_methods": [-35.6, -30.6], "free_energy_of_reaction_eV": 1.38}, "400 °C": {"log10_prefactor_per_s": 13.4, "log10_rate_once_there_per_s": -7.7, "log10_rate_at_1_bar_per_s": -11.3, "its_range_over_the_methods": [-13.4, -10.9], "free_energy_of_reaction_eV": 2.06}, "900 °C": {"log10_prefactor_per_s": 13.1, "log10_rate_once_there_per_s": 1.0, "log10_rate_at_1_bar_per_s": -4.5, "its_range_over_the_methods": [-5.7, -4.2], "free_energy_of_reaction_eV": 2.92}}}, "doubts": ["Some of these results are doubtful; see the notes after them."], "notes_on_the_results": {"doubts": ["The path's own end is only 0.19 eV under its top, so the way on to the products' lowest form may pass higher."]}}, {"cell": 3, "atoms_M_and_X": [21, 93], "chosen_for": "a low top and low products", "outcome": "The path has one saddle. The products' lowest form is 0.31 eV under the path's own end.", "over_the_free_gas_and_the_bare_film_eV": {"before the top": {"r²SCAN+rVV10": -0.74, "r²SCAN": -0.49, "rev-vdW-DF2": -0.66, "PBE0-D3(BJ)": -0.72}, "top": {"r²SCAN+rVV10": 0.34, "r²SCAN": 0.59, "rev-vdW-DF2": 0.43, "PBE0-D3(BJ)": 0.35}, "products": {"r²SCAN+rVV10": -0.31, "r²SCAN": -0.06, "rev-vdW-DF2": -0.3, "PBE0-D3(BJ)": -0.28}}, "barrier_eV": {"r²SCAN+rVV10": 1.08, "r²SCAN": 1.08, "rev-vdW-DF2": 1.09, "PBE0-D3(BJ)": 1.07}, "r²SCAN+rVV10": {"zero-point_energies_to_add_eV": {"before the top": 0.15, "top": 0.07, "products": 0.07}, "top's_imaginary_wavenumber_with_the_rest_of_the_film_held_per_cm": 82, "bare_film": {"M's_neighbours_Å": "O 1.60, O 1.61, O 1.62, O 1.63", "X's_neighbours_Å": "P 1.55, Si 1.63", "angles_at_X_from_M_degrees": [155], "distances_Å": {"M–X": 1.63}, "Bader_charges": {"M": 3.27, "X": -1.6}, "gap_at_Γ_eV": {"r²SCAN+rVV10": 5.85, "PBE0-D3(BJ)": 7.85}}, "before the top": {"distances_Å": {"M–X": 1.74, "M–Y": 1.97, "Y–H": 1.02, "X–H": 2.53}, "Bader_charges": {"M": 3.25, "X": -1.58, "Y": -1.38, "H": 0.48}, "Y's_neighbours_Å": "H 1.02, H 1.02, H 1.03, Si 1.97", "gap_at_Γ_eV": {"r²SCAN+rVV10": 5.72, "PBE0-D3(BJ)": 7.75}}, "top": {"distances_Å": {"M–X": 3.15, "M–Y": 1.7, "Y–H": 1.69, "X–H": 1.01}, "Bader_charges": {"M": 3.23, "X": -1.45, "Y": -1.64, "H": 0.65}, "gap_at_Γ_eV": {"r²SCAN+rVV10": 5.46, "PBE0-D3(BJ)": 7.39}}, "products": {"distances_Å": {"M–X": 3.81, "M–Y": 1.69, "Y–H": 4.63, "X–H": 1.01}, "Bader_charges": {"M": 3.22, "X": -1.47, "Y": -1.64, "H": 0.7}, "Y's_neighbours_Å": "H 1.01, H 1.02, Si 1.69", "gap_at_Γ_eV": {"r²SCAN+rVV10": 4.36, "PBE0-D3(BJ)": 6.25}}, "atoms_about_M_at_the_top_Å": "Si(M) 0.00 0.00 0.00; O 1.48 -0.59 0.06; O -0.81 0.03 1.40; O -0.87 -0.98 -1.00; N(Y) -0.02 1.58 -0.60; H(H) -0.38 0.84 -2.08; H -0.66 2.24 -0.16; H 0.78 2.09 -0.97; Si -2.42 -0.09 1.51; Si -2.17 -1.90 -0.78; Si 2.91 -0.31 -0.63; O(X) -0.34 0.65 -3.06; P -0.58 2.04 -3.70; O 0.11 3.17 -3.09; O -2.14 2.19 -3.72; O -0.23 1.78 -5.21", "rates": {"25 °C": {"log10_prefactor_per_s": 13.9, "log10_rate_once_there_per_s": -4.4, "log10_rate_at_1_bar_per_s": -4.4, "its_range_over_the_methods": [-6.2, -4.1], "free_energy_of_reaction_eV": 0.22}, "400 °C": {"log10_prefactor_per_s": 13.3, "log10_rate_once_there_per_s": 5.2, "log10_rate_at_1_bar_per_s": 1.7, "its_range_over_the_methods": [-0.2, 1.7], "free_energy_of_reaction_eV": 0.84}, "900 °C": {"log10_prefactor_per_s": 13.2, "log10_rate_once_there_per_s": 8.5, "log10_rate_at_1_bar_per_s": 3.2, "its_range_over_the_methods": [2.1, 3.2], "free_energy_of_reaction_eV": 1.61}}}, "doubts": ["Some of these results are doubtful; see the notes after them."], "notes_on_the_results": {"doubts": ["The path's stretches weren't all joined by saddles' own descents, so it may have a further hump."]}}, {"cell": 3, "atoms_M_and_X": [32, 73], "chosen_for": "a low top", "outcome": "The path has 2 saddles. The barrier counts from another minimum of the molecule's, which lies 0.02 eV under the path's start. With the rest of the film held, the reacting atoms have no unstable vibration at the top, so their softest stands in for it, and any rate is rougher.", "over_the_free_gas_and_the_bare_film_eV": {"before the top": {"r²SCAN+rVV10": -0.61, "r²SCAN": -0.35, "rev-vdW-DF2": -0.57, "PBE0-D3(BJ)": -0.59}, "top": {"r²SCAN+rVV10": 0.43, "r²SCAN": 0.67, "rev-vdW-DF2": 0.36, "PBE0-D3(BJ)": 0.43}, "products": {"r²SCAN+rVV10": 0.33, "r²SCAN": 0.56, "rev-vdW-DF2": 0.28, "PBE0-D3(BJ)": 0.31}}, "barrier_eV": {"r²SCAN+rVV10": 1.04, "r²SCAN": 1.02, "rev-vdW-DF2": 0.93, "PBE0-D3(BJ)": 1.02}, "r²SCAN+rVV10": {"zero-point_energies_to_add_eV": {"before the top": 0.16, "top": 0.07, "products": 0.09}, "each_step's_start,_saddle_and_end_over_the_path's_start,_at_the_search's_settings,_eV": [[0.0, 0.91, 0.67], [0.67, 1.04, 0.93]], "bare_film": {"M's_neighbours_Å": "O 1.60, O 1.61, O 1.62, O 1.65", "X's_neighbours_Å": "P 1.57, Si 1.65", "angles_at_X_from_M_degrees": [153], "distances_Å": {"M–X": 1.65}, "Bader_charges": {"M": 3.27, "X": -1.61}, "gap_at_Γ_eV": {"r²SCAN+rVV10": 5.85, "PBE0-D3(BJ)": 7.85}}, "before the top": {"distances_Å": {"M–X": 1.71, "M–Y": 2.03, "Y–H": 1.03, "X–H": 3.06}, "Bader_charges": {"M": 3.26, "X": -1.6, "Y": -1.34, "H": 0.49}, "Y's_neighbours_Å": "H 1.02, H 1.03, H 1.03, Si 2.03", "gap_at_Γ_eV": {"r²SCAN+rVV10": 5.74, "PBE0-D3(BJ)": 7.76}}, "top": {"distances_Å": {"M–X": 3.83, "M–Y": 1.67, "Y–H": 2.69, "X–H": 0.97}, "Bader_charges": {"M": 3.23, "X": -1.43, "Y": -1.68, "H": 0.66}, "gap_at_Γ_eV": {"r²SCAN+rVV10": 4.72, "PBE0-D3(BJ)": 6.64}}, "products": {"distances_Å": {"M–X": 3.77, "M–Y": 1.67, "Y–H": 3.45, "X–H": 0.99}, "Bader_charges": {"M": 3.23, "X": -1.46, "Y": -1.68, "H": 0.68}, "Y's_neighbours_Å": "H 1.01, H 1.01, Si 1.67", "gap_at_Γ_eV": {"r²SCAN+rVV10": 4.51, "PBE0-D3(BJ)": 6.43}}, "atoms_about_M_at_the_top_Å": "Si(M) 0.00 0.00 0.00; O -1.50 0.41 -0.49; O 0.51 -1.49 -0.47; O 1.17 0.98 -0.65; N(Y) -0.21 0.07 1.66; H -1.16 0.11 2.00; H 0.46 -0.20 2.37; Si 1.70 -2.34 0.22; O 2.31 -1.54 1.49; H(H) 1.79 1.80 2.12; O(X) 1.73 1.53 3.05; O -0.68 2.22 3.47; O 1.39 3.86 1.06; O 4.06 0.36 1.73; P 0.82 2.49 3.91; Si 4.42 1.62 0.83; O 3.78 2.95 1.54; Si 2.95 4.23 1.04; O 1.18 3.90 3.90; O 0.94 1.76 5.28", "rates": {"25 °C": {"log10_prefactor_per_s": 14.3, "log10_rate_once_there_per_s": -3.3, "log10_rate_at_1_bar_per_s": -3.7, "its_range_over_the_methods": [-7.4, -2.2], "free_energy_of_reaction_eV": 0.87}, "400 °C": {"log10_prefactor_per_s": 13.9, "log10_rate_once_there_per_s": 6.1, "log10_rate_at_1_bar_per_s": 1.3, "its_range_over_the_methods": [-0.5, 1.8], "free_energy_of_reaction_eV": 1.47}, "900 °C": {"log10_prefactor_per_s": 13.8, "log10_rate_once_there_per_s": 9.4, "log10_rate_at_1_bar_per_s": 3.1, "its_range_over_the_methods": [2.1, 3.5], "free_energy_of_reaction_eV": 2.22}}}}], "run_times": ["r²SCAN+rVV10 relaxation of the film alone, in VASP, 3 runs (110 atoms): 235 to 274 s each on 16 vCPUs (Intel Xeon).", "a search for the reaction's paths with the learned potential PET-MAD and D3(BJ), 3 runs (114 atoms): 4,858 to 5,965 s each on 8 vCPUs (AMD EPYC).", "r²SCAN+rVV10 search for the saddle and its two sides, in VASP, with the learned potential PET-MAD choosing the steps, 5 runs (114 atoms): 1,561 to 5,921 s each on 16 vCPUs (AMD EPYC, Intel Xeon).", "r²SCAN+rVV10 relaxation of the products, in VASP, with the learned potential PET-MAD choosing the steps, 5 runs (114 atoms): 329 to 563 s each on 16 vCPUs (AMD EPYC).", "r²SCAN+rVV10 relaxation of the film once the gas is taken out, in VASP, with the learned potential PET-MAD choosing the steps, 6 runs (110 atoms): 292 to 536 s each on 16 vCPUs (AMD EPYC, Intel Xeon).", "a search for the molecule's other poses with the learned potential PET-MAD and D3(BJ), 5 runs (114 atoms): 72 to 157 s each on 4 vCPUs (AMD EPYC).", "single points in r²SCAN+rVV10, then rev-vdW-DF2, then r²SCAN, then PBE0-D3(BJ), in VASP, 19 runs (4 to 114 atoms): 165 to 2,080 s each on 16 vCPUs (AMD EPYC, Intel Xeon).", "r²SCAN+rVV10 vibrations of the reacting atoms, by finite differences, in VASP, 20 runs (110 to 114 atoms): 527 to 2,595 s each on 16 vCPUs (AMD EPYC, Intel Xeon).", "r²SCAN+rVV10 single points with no spin, opposed spins and as a triplet, in VASP, 10 runs (114 atoms): 558 to 6,457 s each on 16 vCPUs (AMD EPYC, Intel Xeon).", "r²SCAN+rVV10 relaxation of the intact molecule, in VASP, with the learned potential PET-MAD choosing the steps (114 atoms): 252 s on 16 vCPUs (AMD EPYC).", "r²SCAN+rVV10 relaxation and vibrations of the free gas, in VASP (4 atoms): 650 s on 16 vCPUs (Intel Xeon)."]}